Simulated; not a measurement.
{"formula": "Bi2ZnSnO6", "space_group": "P2_1/c", "property": "effective masses", "method": {"name": "r²SCAN without spin–orbit coupling or phonons, as the bare bands' conductivity masses, averaged over each edge's carriers at 300 K", "program": "The DFT code and BoltzTraP2 26.3.1", "known_error": "Without spin–orbit coupling, masses in compounds of Tl, Pb, Bi, Po or At can be far off, and in our tests on two lead chalcogenides were about four times the measured ones or more."}, "notes": ["A carrier's mass is the harmonic mean over directions.", "The distance to the next band is the least at one k-point, among the states within 0.1 eV of the edge.", "Spin–orbit coupling on its heavy atoms can change the masses markedly.", "Coordinates of k are in the reciprocal axes of the conventional cell.", "The remaining notes are on the crystal's structure and ground state.", "With spin–orbit coupling a gap in r²SCAN is usually too narrow, so it needn't be nearer the real one than the gap without."], "caution": "Some of these results are doubtful; see the notes after them.", "structure": {"cell": {"a": 5.516, "b": 5.886, "c": 9.616, "beta": 124.58}, "sites": [["Bi", "4e", 0.2416, 0.0473, 0.751], ["Zn", "2a", 0, 0, 0], ["Sn", "2d", 0.5, 0, 0.5], ["O", "4e", 0.1352, 0.183, 0.4501], ["O", "4e", 0.2743, 0.6958, 0.4482], ["O", "4e", 0.3656, 0.036, 0.2506]], "relaxed_in": "r²SCAN", "starting_structure": "a calculated one from the Alexandria database"}, "values": {"electron_mass_mₑ": 0.89, "electron_masses_by_direction_mₑ": {"along b": 0.8, "at 7° from a": 0.83, "at 7° from the normal to the ab plane": 1.1}, "electron_density_of_states_mass_mₑ": 2.1, "effective_density_of_conduction_states_at_300_K_per_cm3": 7.6e+19, "conduction_bottom_at": "near k = (0, 0.25, 0)", "distance_to_the_next_conduction_band_eV": 0.06, "hole_mass_mₑ": 3.0, "hole_masses_by_direction_mₑ": {"at 26° from [101]": 2.0, "along b": 3.7, "at 10° from [10−1]": 4.0}, "hole_density_of_states_mass_mₑ": 8.2, "effective_density_of_valence_states_at_300_K_per_cm3": 5.9e+20, "valence_top_at": "near k = (0.17, 0.43, −0.21)", "distance_to_the_next_valence_band_eV": 0.0}, "ground_state": {"method": "r²SCAN", "program": "dft", "energy_above_hull_meV_per_atom": 72, "magnetic_order": "none"}, "notes_on_the_results": {"notes": ["HSE06 puts the conduction bottom near k = (0.3, 0.03, 0.07), so the electrons' masses may differ from these.", "The remaining notes are on the crystal's structure and ground state.", "Without spin–orbit coupling, a wide gap in r²SCAN of an oxide of Bi is typically within about 10% of the measured edge of absorption."]}, "run_times": {"this_property": ["r²SCAN single point with band energies, 6 runs (20 atoms, 36 k-points): from 11 s (bands at 63 k-points) to 31 s (bands at 320 k-points) on 16 vCPUs (AMD EPYC), summing to 1.9 min.", "r²SCAN single point with band energies (20 atoms, 36 k-points, bands at 2 k-points): 13 s on 4 vCPUs (AMD EPYC).", "BoltzTraP2, band interpolation and Boltzmann transport (20 atoms, 7 bands, 746 irreducible k-points): 29 s on 4 vCPUs (AMD EPYC).", "Together these used 33 vCPU-minutes."]}}